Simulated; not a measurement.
{"property": "core-level binding energies and their shifts (XPS)", "molecule": "SiH2Me2", "molecule_name": "dimethylsilane", "structure_from": "One conformer of a single free molecule, which r²SCAN+rVV10 in our DFT code relaxed from the learned potential OrbMol's. Some such vapours are largely dimers, and some of these compounds may never have been made.", "series": ["Core levels of the methylsilanes, as free molecules, changing the number of methyl groups", "Core levels of the disubstituted silanes, SiH2X2, as free molecules, changing the group X"], "definition": "A binding energy is the energy that takes one electron out of that atom's core shell, with the other electrons relaxed and the nuclei held, as in the main line of an X-ray photoelectron spectrum (XPS). It counts from the vacuum level. A shift is this line less the other, so that a positive one is a higher binding energy. Its initial-state part is the change in the depth of the shell's Kohn–Sham level without a hole, and its final-state part is the rest, which is negative where the hole is better screened. Satellites, multiplets and vibrations are left out.", "method": "Plane-wave PAW DFT in VASP 6.6.1, in r²SCAN, HSE06, RPBE and PBEsol, all on that one structure, with a cutoff of 450 eV, real-space projectors, Gaussian smearing of 0.05 eV and a cube 15 Å wide, with the Coulomb kernel cut off. The PAW files are Si_GW, H and C. Each energy is the difference of two self-consistent total energies, with and without the hole (ΔSCF). The hole is spherical and has no spin, and the rest of the core is frozen. The runs have no spin. The electron leaves the molecule. With a hole the bands' fillings are held, with few or no empty bands, so VASP's warnings of too few bands and of their order are expected. The energy is minimised until a step gains under 3 meV, or for at most 40 steps (twice, if those still gain over 30), in PBEsol from the ground state's orbitals, and then in each other functional from the last one's. That aims at the state which grows out of the ground state, though where the hole pulls an empty level down, electrons can drift into it. Charges are Bader's, from critic2, and count the hole's own. They're only a rough guide to a shift, since a hole makes its atom's basin swell, and the border between two atoms of one element moves easily.", "scale": "The calculation gives only differences, so each functional is made to match one measured line of each element, which no shift depends on: Si 2p3/2 at 107.1 eV in SiH4 gas (our estimate from the 107.3 eV that Ozaki et al., 2016 give for Si 2p, which we take for the doublet's centre); C 1s at 290.84 eV in CH4 gas (as given by Wang and Chong, 2025).", "known_errors": "Our lab check was on free molecules. r²SCAN missed 90 measured shifts between two gases or two atoms of one by 0.14 eV on average, or 7% of their mean size (HSE06 by 0.16 eV, RPBE by 0.21 eV and PBEsol by 0.17 eV), and by 0.8 at most, and had the right sign in 86 of the 86 of 0.2 eV or more. That met our own marks. On the molecules by which we chose the PAW files, r²SCAN's shifts differed on average from those of all-electron PySCF, whose whole core relaxes, by 0.18 eV for Si (7%; 6 molecules; 0.11 eV in the final-state part alone) and 0.05 eV for C (1%; 10 molecules; 0.03 eV in the final-state part alone). A line also depends on its structure: bonds 0.02 Å shorter moved one molecule's Hf 4f by 0.22 eV.", "second_code": "PySCF repeated the shifts on the same structures, also with a spherical hole that has no spin, but always in the line's own shell, and with the whole core relaxed. Its r²SCAN has all electrons, scalar relativity (X2C), and Dyall's triple-zeta basis, with its core functions on the hole's atom. That missed 84 of our check's measured shifts by 0.14 eV on average, or 7%, where VASP's r²SCAN missed them by 0.13. Its CCSD(T) correlates the valence of a Hartree–Fock state, in which our own script holds the hole as a fixed potential. It has no relativity, and def2-TZVP, which is uncontracted on the hole's atom. That missed 59 of our check's measured shifts by 0.07 eV on average, or 3%, where VASP's r²SCAN missed them by 0.10.", "lines": [{"line": "Si 2p3/2", "atom": "Si1", "which_is": "Si bonded to 2 H and 2 C", "atoms_like_it_with_itself": 1, "bond_lengths_ang": {"H": [1.49, 1.49], "C": [1.87, 1.87]}, "binding_energy_eV": {"r²SCAN": 106.28, "HSE06": 106.29, "RPBE": 106.24, "PBEsol": 106.29}, "shifts": [{"from": "free SiH4's Si bonded to 4 H", "eV": {"r²SCAN": -0.82, "HSE06": -0.81, "RPBE": -0.86, "PBEsol": -0.81}, "initial-state_part_in_r²SCAN_eV": -0.46, "final-state_part_in_r²SCAN_eV": -0.36}], "that_shift_in_PySCF": {"eV": {"r²SCAN": -0.85, "CCSD(T)": -0.79}}, "in_r²SCAN": {"bader_charge_without_and_with_the_hole_e": [2.7, 1.75]}}, {"line": "C 1s", "atom": "C2", "which_is": "C bonded to 3 H and Si", "atoms_like_it_with_itself": 2, "bond_lengths_ang": {"H": [1.09, 1.09, 1.09], "Si": [1.87]}, "binding_energy_eV": {"r²SCAN": 290.15, "HSE06": 290.16, "RPBE": 290.13, "PBEsol": 290.21}, "shifts": [{"from": "free CH4's C bonded to 4 H", "eV": {"r²SCAN": -0.69, "HSE06": -0.68, "RPBE": -0.71, "PBEsol": -0.63}, "initial-state_part_in_r²SCAN_eV": 0.06, "final-state_part_in_r²SCAN_eV": -0.75}], "that_shift_in_PySCF": {"eV": {"r²SCAN": -0.71, "CCSD(T)": -0.73}}, "in_r²SCAN": {"bader_charge_without_and_with_the_hole_e": [-0.76, -1.4]}}], "agreement_of_the_functionals": {"shifts_whose_sign_they_agree_on": 2, "shifts_whose_sign_they_disagree_on": 0, "their_mean_span": "0.07 eV, or 9% of the shifts' mean size"}, "structure": {"about": "In Å. The atoms with lines are numbered.", "atoms": ["Si1 0.00 0.00 0.00", "C2 1.27 1.21 -0.64", "H 0.49 -1.39 -0.19", "H -1.25 0.14 -0.79", "C -0.36 0.30 1.81", "H 0.54 0.18 2.41", "H -1.11 -0.41 2.18", "H -0.75 1.31 1.97", "H 0.93 2.24 -0.53", "H 1.49 1.03 -1.70", "H 2.21 1.11 -0.09"]}, "run_times": ["a molecule's ground state and core hole in PySCF, in r²SCAN, 2 runs (11 atoms): 70 to 101 s each on 16 vCPUs (AMD EPYC).", "a molecule's ground state and core hole in PySCF, in CCSD(T), 2 runs (11 atoms): 72 to 76 s each on 16 vCPUs (AMD EPYC, Intel Xeon)."]}